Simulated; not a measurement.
{"formula": "Co2TiAl", "space_group": "Fm-3m", "property": "relaxed structure and ground state", "method": {"name": "r²SCAN+D4", "program": "dft", "in_general": "The crystal is relaxed with density functional theory in a plane-wave PAW code, using r²SCAN+D4, with spin. That is r²SCAN, a meta-GGA functional, with the D4 correction for dispersion forces. DFT starts from a learned potential's guess (PET-MAD or PET-OMat) where that lies near the starting structure, and from the starting structure too where the guess goes far. A few collinear magnetic orders are tried wherever a moment survives, and the relaxation keeps the starting symmetry unless such an order lowers it. All this is at 0 K, for perfectly ordered crystals, without zero-point energy, spin–orbit coupling or a Hubbard U. D4 adds an attraction between pairs of atoms, whose strength goes by their elements, their numbers of neighbours and their estimated charges, and a term for triples. For many elements the pairs' strength can change abruptly with the number of neighbours, which put steps of up to 40 meV per atom in the energies of their measured crystals as we scaled the cells. Such steps turned up with Be, Na, Mg, K, Ca, Cr, Mn, Fe, Co, Ni, Rb, Sr, Tc, Ru, Pd, In, Sn, Cs, Ba, Eu, Re, Os, Tl and Pb, though seldom with some of them. Smaller ones, of up to about 7 meV per atom, also turned up with some of the other elements, most often Mo and W.", "caveats": ["In our tests, without D4, r²SCAN made most magnetic metals' net moments too large, a few by over half. A weak moment can be several times too large, and even a large one may not be real.", "r²SCAN puts the magnetic metals Cr, Fe and Co too low in energy beside many of their compounds, so one that has been made can seem unstable, most of all where that element is among its competing phases. In our tests, the formation energies of CoSb, Co₂P, Zr₂Co, HfCo₂, FeGe, FeSi and Cr₃Si lay about 0.1 to 0.2 eV per atom above measured ones, but those of Pt's alloys with Cr or Fe (CrPt₃, FePt, FePt₃ and Fe₃Pt) lay about as far below."]}, "notes": ["r²SCAN puts the magnetic metals Cr, Fe and Co too low in energy beside many of their compounds, so one that has been made can seem unstable, most of all where that element is among its competing phases. In our tests, the formation energies of CoSb, Co₂P, Zr₂Co, HfCo₂, FeGe, FeSi and Cr₃Si lay about 0.1 to 0.2 eV per atom above measured ones, but those of Pt's alloys with Cr or Fe (CrPt₃, FePt, FePt₃ and Fe₃Pt) lay about as far below.", "In our tests, without D4, r²SCAN made most magnetic metals' net moments too large, a few by over half. A weak moment can be several times too large, and even a large one may not be real.", "The dispersion term of r²SCAN+D4 can change abruptly with an atom's number of neighbours. As we scaled measured crystals' cells, this put steps of up to 9 meV per atom in the energies of some with Co. We didn't check this crystal or its elements' references for such a step. One could make its cell and energy wrong."], "structure": {"cell": {"a": 5.804}, "sites": [["Co", "8c", 0.25, 0.25, 0.25], ["Ti", "4a", 0, 0, 0], ["Al", "4b", 0.5, 0.5, 0.5]], "relaxed_in": "r²SCAN+D4", "starting_structure": "a calculated one from the Materials Project", "before_relaxation": {"space_group": "Fm-3m", "cell": {"a": 5.799}, "sites": [["Co", "8c", 0.25, 0.25, 0.25], ["Ti", "4a", 0, 0, 0], ["Al", "4b", 0.5, 0.5, 0.5]]}}, "values": {"volume_Å3_per_atom": 12.22, "density_g_per_cm3": 6.55, "formation_energy_eV_per_atom": -0.611, "band_gap_eV": 0.0, "magnetic_order": "antiferromagnetic", "net_spin_moment_μB_per_formula_unit": 0.0, "largest_atomic_spin_moment_μB": 1.09}, "notes_on_the_results": {"notes": ["Relaxed Co₂TiAl: space group Fm-3m, 4 atoms in the primitive cell, 12.22 Å³ per atom, 6.55 g/cm³", "Neighbours: Co has 4 Al at 2.51 Å, 4 Ti at 2.51 Å and 6 Co at 2.90 Å. Ti has 8 Co at 2.51 Å and 6 Al at 2.90 Å. Al has 8 Co at 2.51 Å and 6 Ti at 2.90 Å.", "Formation energy: −0.611 eV per atom, from ferromagnetic fcc Co (space group Fm-3m; r²SCAN+D4 puts this form 26 meV per atom lower than hcp Co), ω-Ti (space group P6/mmm; r²SCAN+D4 puts this form 18 meV per atom lower than hcp Ti) and fcc Al (space group Fm-3m).", "Magnetism: antiferromagnetic, with no net moment. Spins are opposed in 1/3 of the Co–Co pairs at 2.90 Å and in 2/3 at 4.10 Å. The spins form alternating (100) layers, 2.9 Å apart. The moments within atomic spheres, whose radii are about 0.4 of each atom's shortest bond and so grow with it, are Co ±1.09 μB.", "This is the lowest state found from seven collinear starts. On the structure relaxed from parallel spins, rougher runs with fewer k-points give the states these energies in meV per Co, by the share of Co–Co pairs that are opposed: this order (1/3 at 2.89 Å), −15.7; parallel (0.8 μB on Co), 0; 2/3 at 2.89 Å (0.8 μB on Co), +76; half at 2.89 Å, +82. With each relaxed and with the full k-points, this state lies 20 meV per Co below parallel spins. The list leaves out further states, from +91 up.", "This order strains the crystal by up to 2.2%, which is averaged out in the structure above.", "Band gap (r²SCAN+D4): none, so it is a metal. Its electrons could fill whole bands, but these overlap the next by at least 1.93 eV. The density of states at the Fermi level, averaged over about 0.1 eV, is 0.25 per eV per atom."]}, "run_times": {"this_calculation": ["r²SCAN+D4 single point, 9 runs: from 3 s (4 atoms, 9×9×9 k-mesh, light settings) to 48 s (8 atoms, 864 k-points, spin-polarised) on 4 vCPUs, summing to 2.2 min.", "r²SCAN+D4 relaxation (4 atoms, 9×9×9 k-mesh, spin-polarised, 6 steps): 24 s on 4 vCPUs (Intel Xeon).", "r²SCAN+D4 relaxation, 3 runs (spin-polarised): from 6 s (4 atoms, 16×16×16 k-mesh, 5 steps) to 9 s (8 atoms, 864 k-points, 5 steps) on 16 vCPUs (AMD EPYC), summing to 22 s.", "r²SCAN+D4 single point, 2 runs (spin-polarised, light settings): 21 s (4 atoms, 9×9×9 k-mesh) and 26 s (8 atoms, 432 k-points) on 4 vCPUs (Intel Xeon).", "r²SCAN+D4 single point with band energies (8 atoms, 864 k-points, bands at 207 k-points, spin-polarised): 9 s on 16 vCPUs (AMD EPYC).", "Together these used 22 vCPU-minutes."]}}